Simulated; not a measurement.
{"formula": "GeVO2", "space_group": "C2/m", "property": "Bader charges", "method": {"name": "r²SCAN+U (U = 1 eV on V), with Bader's analysis of the density", "program": "our DFT code", "known_error": "In our tests on over 100 crystals, our DFT code's and VASP's mean charges of an element differed by 0.01 e in the median, and by about 0.3 e at most, in perchlorates, where our DFT code's match a calculation with all the electrons."}, "notes": ["A Bader charge is not an oxidation state: in a salt it's usually smaller, and in an alloy it also counts how the atoms share the space.", "Our own script averages the atoms' charges, and gives any maximum of the density on a bond between two like atoms of a non-metal or metalloid to those atoms.", "Electrons between the atoms, as in an electride, count as an atom's unless the density has a maximum there.", "The remaining notes are on the crystal's structure and ground state.", "r²SCAN+U can choose the wrong magnetic order, or give one to a crystal that really has none.", "With a U, an order of the d orbitals can distort a crystal far more than it really does."], "caution": "The crystal's structure or ground state is in some doubt; see the notes after the results.", "structure": {"cell": {"a": 5.191, "b": 2.938, "c": 6.555, "beta": 104.27}, "sites": [["Ge", "2a", 0, 0, 0], ["V", "2d", 0, 0.5, 0.5], ["O", "4i", 0.108, 0, 0.333]], "relaxed_in": "r²SCAN+U (U = 1 eV on V)", "starting_structure": "a calculated one from the Alexandria database"}, "values": {"mean_charges_e": {"Ge": 0.66, "V": 1.92, "O": -1.29}, "mean_basin_volumes_Å3": {"Ge": 17.3, "V": 7.7, "O": 11.7}}, "ground_state": {"method": "r²SCAN+U", "program": "our DFT code", "energy_above_hull_meV_per_atom": 180, "magnetic_order": "antiferromagnetic"}, "notes_on_the_results": {"notes": ["The remaining notes are on the crystal's structure and ground state.", "The crystal's relaxation began in space group R-3m with 4 atoms in the primitive cell, and didn't keep that symmetry.", "Against the structure on which the magnetic orders were first compared, the lowest one's relaxation strains the crystal by up to 1.4%.", "The crystal comes out as a metal with its U, which suits insulators: a U favours moments, and an order of charges or orbitals that would open a gap can be missed."]}, "run_times": {"this_property": ["Our DFT code, r²SCAN+U single point with Bader charges (8 atoms, 3,136 k-points, spin-polarised): 64 s on 16 vCPUs (AMD EPYC)."]}}